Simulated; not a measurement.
{"formula": "CuN3", "space_group": "I4_1/amd", "property": "the electronic and static permittivities, Born charges and optical vibrations at Γ", "method": {"name": "a repeat of the dielectric response, starting from the crystal as relaxed in r²SCAN", "program": "VASP 6.6.1", "run_in": "r²SCAN", "the_first_calculation_was_run_in": "r²SCAN", "as_run": ["VASP calculated the response to a field from finite fields, and the vibrations at Γ from displacements in r²SCAN, for the crystal as our DFT code relaxed it."], "by_quantity": ["birefringence: r²SCAN, of the electrons alone, at long wavelengths; in size", "refractive index: r²SCAN, of the electrons alone, at long wavelengths"], "the_first_calculation_in_general": "Perturbation theory gives the electronic permittivity and, except in most magnets, the Born charges. Where it can't take the ground state's functional, another stands in. Harmonic vibrations give the ions' part. Against measurements, r²SCAN's electronic permittivity was typically 5% off (HSE06's 2%), at worst 31% high or 66% low, and the top frequency 3%. Across 120 crystals, r²SCAN's static permittivity was typically 4% off below 20, and 21% above. Our DFT code gives the electrons' response and force constants. A repeat uses VASP. Our own scripts take slopes where runs give only forces or Berry phases, impose symmetry and sum rules, find the modes, and apply Gonze and Lee's formulas.", "caveats": ["VASP's response to a field is on a fixed k-mesh, and unlike our DFT code's has no test of its own error."]}, "notes": ["VASP calculated the response to a field from finite fields, and the vibrations at Γ from displacements in r²SCAN, for the crystal as our DFT code relaxed it.", "VASP's response to a field is on a fixed k-mesh, and unlike our DFT code's has no test of its own error. We set its finite fields up to 2.5 times as strong as those from which VASP warns of tunnelling."], "caution": "Some of these results are doubtful; see the notes after them.", "values": {"electronic_permittivity": 5.41, "static_permittivity": null, "refractive_index": 2.327, "birefringence": 0.964, "lowest_optical_vibration_at_Γ_in_cm⁻¹": -119, "highest_vibration_at_Γ_without_the_longitudinal_shift_in_cm⁻¹": 2213, "highest_vibration_at_Γ_with_the_longitudinal_shift_in_cm⁻¹": 2284}, "structure": {"origin_choice": 2, "cell": {"a": 8.355, "c": 5.779}, "sites": [["Cu", "8c", 0, 0, 0], ["N", "8d", 0, 0, 0.5], ["N", "16h", 0, 0.0562, 0.6864]], "relaxed_in": "r²SCAN", "starting_structure": "a measured one from the Crystallography Open Database"}, "notes_on_the_results": {"notes": ["Electronic permittivity ε∞, with the ions held: 3.84 in the plane of a and b and 8.55 along c, with a mean of 5.41. Well below the gap and above the vibrations, the mean gives a refractive index of 2.327, and the birefringence is 0.964, with the higher index for a field along c.", "Born charges in e, as means over directions: Cu +0.95 (principal values −0.01, +1.21 and +1.65), N1 +1.65 (principal values −0.39, −0.22 and +5.58), N2 −1.30 (principal values −3.30, −0.48 and −0.13).", "The static permittivity is too unsure to count as a result. A vibration at Γ is imaginary, at 119i cm⁻¹, so in r²SCAN the crystal would distort, unless zero-point motion or heat holds it. The ions' response holds only at a minimum. Moving the atoms along the vibration at 119i cm⁻¹ would lower the space group to I-42d. From the electrons and the real vibrations alone, the static permittivity would be 4.66 in the plane of a and b and 11.3 along c, with a mean of 6.89.", "Optical vibrations at Γ, without the longitudinal shift, run from 119i to 2213 cm⁻¹, and number 45. Other imaginary ones lie at 91i and 72i cm⁻¹. The lowest one's kinetic energy is 79% N and 21% Cu, and the highest one's 100% N. With the field that a long polar wave brings, the highest frequency in any direction is 2284 cm⁻¹.", "By site, the lowest vibration's kinetic energy is 61% N2, 21% Cu and 18% N1.", "VASP gives no static permittivity. The ions' response is given only at a minimum."], "on_the_method": {"caveats": ["The static permittivity is too unsure to count as a result. A vibration at Γ is imaginary, at 119i cm⁻¹, so in r²SCAN the crystal would distort, unless zero-point motion or heat holds it.", "Other imaginary ones lie at 91i and 72i cm⁻¹."]}}, "run_times": {"this_calculation": ["VASP, r²SCAN finite-field permittivity and Born charges with their ground state (16 atoms, 6×6×6 k-mesh): 97 min on 32 vCPUs (AMD EPYC).", "VASP, r²SCAN forces in one displaced cell for Γ phonons, 8 runs (16 atoms, 108 k-points): 1.8 to 4.3 min each on 16 vCPUs, summing to 25 min.", "Together these used 58 vCPU-hours."]}}